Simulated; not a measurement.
{"formula": "Ca5Mg2In", "space_group": "Pbam", "property": "Bader charges", "method": {"name": "r²SCAN, with Bader's analysis of the density", "program": "our DFT code", "known_error": "In our tests on over 100 crystals, our DFT code's and VASP's mean charges of an element differed by 0.01 e in the median, and by about 0.3 e at most, in perchlorates, where our DFT code's match a calculation with all the electrons."}, "notes": ["Sites are numbered by element in the order of the structure's list, and are given only where an element's atoms differ by 0.05 e or more.", "A Bader charge is not an oxidation state: in a salt it's usually smaller, and in an alloy it also counts how the atoms share the space.", "Our own script averages the atoms' charges, and gives any maximum of the density on a bond between two like atoms of a non-metal or metalloid to those atoms.", "Electrons between the atoms, as in an electride, count as an atom's unless the density has a maximum there."], "values": {"mean_charges_e": {"Ca": 1.17, "Mg": -1.67, "In": -2.52}, "charges_of_unlike_sites_e": {"Ca1": 1.2, "Ca2": 1.11, "Ca3": 1.21}, "mean_basin_volumes_Å3": {"Ca": 19.4, "Mg": 54.2, "In": 61.1}}, "structure": {"cell": {"a": 7.1, "b": 13.648, "c": 5.503}, "sites": [["Ca", "2a", 0, 0, 0], ["Ca", "4g", 0.1234, 0.2732, 0], ["Ca", "4h", 0.1619, 0.6054, 0.5], ["Mg", "4h", 0.1451, 0.8669, 0.5], ["In", "2c", 0, 0.5, 0]], "relaxed_in": "r²SCAN", "starting_structure": "a calculated one from the Alexandria database"}, "ground_state": {"method": "r²SCAN", "program": "our DFT code", "energy_above_hull_meV_per_atom": 59, "magnetic_order": "none"}, "run_times": {"this_property": ["Our DFT code, r²SCAN single point with Bader charges (16 atoms, 180 k-points): 20 s on 16 vCPUs (AMD EPYC)."]}}